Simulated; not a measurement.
{"formula": "Zr4Ni3Pt", "space_group": "Pmm2", "property": "relaxed structure and formation energy", "method": {"name": "r²SCAN", "program": "dft", "known_error": "On alloys and other crystals with few anions or none in our tests, it missed measured formation enthalpies by 0.05 eV per atom and volumes by 1.5% on average. Its competing phases and elements may have used any of our builds. Put on one zero, their energies agreed within 0.13 meV per atom in nine of ten, but about one magnetic run in fifty ended in another state."}, "notes": ["A learned potential took the relaxation's first steps, and DFT finished it. No distortion of lower symmetry was looked for, except any that an order of spins or orbitals brings, so the crystal may be unstable against one.", "The values with spin–orbit coupling rest on a further run, with no atom moved. All the others leave it out.", "The hull is built from a list of measured and predicted phases of these elements, in the same method. Most of those were relaxed by a learned potential and then loosely by DFT, which in a few left the potential's cell as it was.", "In our tests the cohesive energies of 22 transition metals missed by 0.4 eV per atom on average, and a compound carries its elements' errors in proportion.", "The states at the Fermi level are averaged over about 0.1 eV.", "A label such as Zr1 counts that element's sites, in the structure's order.", "The formation energy is relative to ω-Zr (lower in r²SCAN than its usual form), ferromagnetic fcc Ni and fcc Pt.", "Our list of phases has no other structure of this formula, so none was compared."], "structure": {"cell": {"a": 3.327, "b": 4.12, "c": 10.085}, "sites": [["Zr", "1a", 0, 0, 0], ["Zr", "1b", 0, 0.5, 0.2903], ["Zr", "1c", 0.5, 0, 0.5061], ["Zr", "1d", 0.5, 0.5, 0.7751], ["Ni", "1a", 0, 0, 0.7252], ["Ni", "1b", 0, 0.5, 0.5619], ["Ni", "1c", 0.5, 0, 0.2377], ["Pt", "1d", 0.5, 0.5, 0.0601]], "relaxed_in": "r²SCAN", "before_relaxation": {"source": "a calculated one from the Alexandria database", "space_group": "Pmm2", "cell": {"a": 3.37, "b": 4.16, "c": 10.065}, "sites": [["Zr", "1a", 0, 0, 0], ["Zr", "1b", 0, 0.5, 0.2929], ["Zr", "1c", 0.5, 0, 0.5068], ["Zr", "1d", 0.5, 0.5, 0.7775], ["Ni", "1a", 0, 0, 0.7259], ["Ni", "1b", 0, 0.5, 0.5639], ["Ni", "1c", 0.5, 0, 0.2381], ["Pt", "1d", 0.5, 0.5, 0.0617]]}}, "values": {"formation_energy_eV_per_atom": -0.629, "energy_above_hull_meV_per_atom": 14, "cohesive_energy_eV_per_atom": 5.93, "band_gap_eV": 0.0, "states_at_fermi_level_per_eV_per_atom": 0.48, "unenhanced_sommerfeld_coefficient_mJ_per_K2_per_mol_of_atoms": 1.13, "density_g_per_cm3": 8.84, "volume_Å3_per_atom": 17.28, "magnetic_order": "none", "formation_energy_with_spin_orbit_eV_per_atom": -0.63, "band_gap_with_spin_orbit_eV": 0.0, "states_at_fermi_level_with_spin_orbit_per_eV_per_atom": 0.48, "dimensions_of_bonding": 3, "is_polar": true, "nearest_neighbours_Å": {"Ni–Ni": 2.64, "Zr–Ni": 2.7, "Zr–Pt": 2.72}, "neighbours": {"Zr1": "4 Pt at 2.72 Å, 3 Ni (1 at 2.77 and 2 at 2.92 Å) and 8 Zr (2 at 3.33, 4 at 3.49 and 2 at 3.58 Å)", "Zr2": "5 Ni (4 at 2.70 and 1 at 2.74 Å), 2 Pt at 2.86 Å and 6 Zr (2 at 3.33 and 4 at 3.43 Å)", "Zr3": "7 Ni (5 at 2.71 and 2 at 2.77 Å) and 8 Zr (2 at 3.33, 2 at 3.41 and 4 at 3.43 Å)", "Zr4": "6 Ni (4 at 2.70 and 2 at 2.72 Å), 1 Pt at 2.87 Å and 8 Zr (2 at 3.33, 2 at 3.41 and 4 at 3.49 Å)", "Ni1 and Ni2": "2 Ni at 2.64 Å and 7 Zr at 2.70 to 2.77 Å", "Ni3": "7 Zr (4 at 2.70, 1 at 2.71 and 2 at 2.92 Å) and 2 Pt at 2.73 Å", "Pt": "7 Zr (4 at 2.72, 2 at 2.86 and 1 at 2.87 Å) and 2 Ni at 2.73 Å"}, "shortest_distances_of_other_pairs_Å": {"Pt–Pt": 3.33}, "lowest_mixture_of_other_formulas": [{"formula": "ZrNi", "space_group": "Cmcm", "share_of_atoms": 0.75, "formation_energy_eV_per_atom": -0.456, "structure_is_from": "the Materials Project"}, {"formula": "ZrPt", "space_group": "Cmcm", "share_of_atoms": 0.25, "formation_energy_eV_per_atom": -1.207, "structure_is_from": "the Materials Project"}], "energy_above_that_mixture_meV_per_atom": 14}, "notes_on_the_results": {"notes": ["The relaxed crystal is itself among the listed phases, one from Alexandria.", "No lower state came from starting with parallel spins."]}, "run_times": {"relaxation_and_ground_state": ["The learned potential PET-OMat, first guess at the structure, which DFT may not use (8 atoms): 8 s on 4 vCPUs (AMD EPYC).", "r²SCAN single point, 5 runs (8 atoms): from 14 s (252 k-points, light settings) to 31 s (640 k-points) on 4 vCPUs (AMD EPYC), summing to 1.9 min.", "r²SCAN relaxation (8 atoms, 270 k-points, 5 steps): 13 s on 16 vCPUs (AMD EPYC).", "r²SCAN single point with band energies (8 atoms, 324 k-points, bands at 294 k-points): 14 s on 16 vCPUs (AMD EPYC).", "r²SCAN single point with density of states (8 atoms, 120 k-points, 960-point k-mesh for the density of states): 29 s on 4 vCPUs (AMD EPYC).", "r²SCAN+SOC single point with density of states (8 atoms, 120 k-points, 960-point k-mesh for the density of states): 28 s on 16 vCPUs (AMD EPYC).", "Together these used 25 vCPU-minutes."]}}